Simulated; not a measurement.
{"formula": "La3Pd4Al2", "space_group": "C2/m", "property": "plasma frequency and Fermi velocity", "method": {"name": "r²SCAN", "program": "The DFT code and BoltzTraP2 26.3.1", "known_error": "In our tests on 28 metals, its plasma frequencies missed the measured ones by 13% in the median and were mostly too high, most of all in the magnets Fe and FeSn, at 1.7 and 2.6 times the measured."}, "notes": ["BoltzTraP2 interpolated the bands from 2101 irreducible k-points. The sums over the Fermi surface are at 300 K, without spin–orbit coupling. The plasma frequency is Drude's, unscreened. All electrons are taken to have one mean free path λ, which isn't calculated. Correlations that make electrons heavier are left out."], "structure": {"cell": {"a": 10.564, "b": 4.392, "c": 8.818, "beta": 98.43}, "sites": [["La", "2a", 0, 0, 0], ["La", "4i", 0.3789, 0, 0.6167], ["Pd", "4i", 0.0892, 0, 0.6407], ["Pd", "4i", 0.2764, 0, 0.9109], ["Al", "4i", 0.3176, 0, 0.2101]], "relaxed_in": "r²SCAN", "starting_structure": "a calculated one from the Alexandria database"}, "values": {"plasma_frequency_eV": 3.16, "rms_fermi_velocity_1e5_m_per_s": 3.74, "resistivity_times_mean_free_path_1e-16_ohm_m2": 20.1, "lowest_plasma_frequency_eV": 2.53, "highest_plasma_frequency_eV": 3.86, "resistivity_times_mean_free_path_along_best_axis_1e-16_ohm_m2": 15.4, "resistivity_times_mean_free_path_along_worst_axis_1e-16_ohm_m2": 27.1}, "ground_state": {"method": "r²SCAN", "program": "dft", "energy_above_hull_meV_per_atom": 25, "magnetic_order": "none"}, "notes_on_the_results": {"notes": ["The plasma frequency is 3.86 eV along b, 2.96 at 23° from the normal to the ab plane and 2.53 at 13° from [10−1], with a root mean square of 3.16. On their own k-mesh, these sums have 0.61 states per eV and atom at the Fermi level.", "The resistivity times λ is 15.4 × 10⁻¹⁶ Ω m² along b, 21.1 at 22° from the normal to the ab plane and 27.1 at 15° from [10−1], with a harmonic mean of 20.1."]}, "run_times": {"this_property": ["r²SCAN single point with band energies, 8 runs (9 atoms, 225 k-points): from 14 s (bands at 124 k-points) to 33 s (bands at 1,050 k-points) on 16 vCPUs (AMD EPYC), summing to 3.2 min.", "BoltzTraP2, band interpolation and Boltzmann transport, 4 runs (9 atoms, 7 bands): from 4 s (757 irreducible k-points) to 23 s (2,101 irreducible k-points) on 4 vCPUs (AMD EPYC), summing to 37 s.", "Together these used 54 vCPU-minutes."]}}